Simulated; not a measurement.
{"formula": "BaCaAu", "space_group": "P2_1/c", "property": "Bader charges", "method": {"name": "r²SCAN, with Bader's analysis of the density", "program": "our DFT code", "known_error": "In our tests on over 100 crystals, our DFT code's and VASP's mean charges of an element differed by 0.01 e in the median, and by about 0.3 e at most, in perchlorates, where our DFT code's match a calculation with all the electrons."}, "notes": ["A Bader charge is not an oxidation state: in a salt it's usually smaller, and in an alloy it also counts how the atoms share the space.", "Our own script averages the atoms' charges, and gives any maximum of the density on a bond between two like atoms of a non-metal or metalloid to those atoms.", "Electrons between the atoms, as in an electride, count as an atom's unless the density has a maximum there.", "The values leave out spin–orbit coupling."], "caution": "The crystal's structure or ground state is in some doubt; see the notes after the results.", "values": {"mean_charges_e": {"Ba": 1.11, "Ca": 1.09, "Au": -2.2}, "mean_basin_volumes_Å3": {"Ba": 36.4, "Ca": 23.2, "Au": 57.7}}, "structure": {"cell": {"a": 9.049, "b": 6.573, "c": 8.67, "beta": 114.48}, "sites": [["Ba", "4e", 0.1492, 0.103, 0.3711], ["Ca", "4e", 0.4228, 0.6438, 0.6331], ["Au", "4e", 0.2518, 0.5646, 0.265]], "relaxed_in": "r²SCAN", "starting_structure": "a calculated one from the Alexandria database"}, "ground_state": {"method": "r²SCAN", "program": "our DFT code", "energy_above_hull_meV_per_atom": 46, "magnetic_order": "none"}, "notes_on_the_results": {"notes": ["The remaining notes are on the crystal's structure and ground state.", "Another structure of this formula, one built by analogy with a form of SrCaAu, in space group Pbca, lies 35 meV per atom below the crystal."]}, "run_times": {"this_property": ["Our DFT code, r²SCAN single point with Bader charges (12 atoms, 200 k-points): 23 s on 16 vCPUs (Intel Xeon)."]}}